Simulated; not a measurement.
{"material": "amorphous Zn₃₄In₃₀Zr₂₅Ga₁₁ oxide", "family": "amorphous oxide semiconductors", "design": {"base": "Zn", "second": "Ga", "second_percent": 11, "third": "Zr", "third_percent": 25, "fourth": "In", "fourth_percent": 30}, "nominal_atomic_percent": {"Ga": 4.48, "In": 12.22, "O": 59.27, "Zn": 13.85, "Zr": 10.18}, "method": "The learned potential PET-MAD-S 1.6 cooled 6 melts of about 100 atoms (starting temperature 3600 to 4200 K) at 80 to 270 K/ps, with its pressure corrected to DFT's, to 45% of their starting temperature, and then to 300 K in a few ps. r²SCAN+rVV10 then relaxed each glass's atoms and volume at 0 K. Springs kept the hot anions from pairing. So fast a quench leaves more disorder than a real glass has, and the composition may really crystallise or unmix. VASP then calculated the cells in r²SCAN+rVV10 at one k-point, without spin. A cell counts as relaxed if no force is over 0.15 eV/Å. A learned potential proposes how the ions follow a strain or a field, and directions in which it slides are pinned. That can leave one cell's modulus a fifth too high. The moduli are Voigt's averages, an upper bound. Neighbours are counted within 1.32 times the cation's usual distance to its three nearest anions, and their means are over the cations. The mean bond length averages each kind of bond's median. The formation energy is from the elements' crystals and molecules, whose runs had their own cutoff and k-meshes, with no correction. The electrons' responses are plain r²SCAN's. ε∞ is from our DFT code, by perturbation theory on a 3×3×3 mesh, with the cells as VASP had relaxed them. The ions' part of κ is VASP's, with Born charges from a finite field at one k-point. The spectrum is VASP's, of independent electrons on a 3×3×3 mesh, with the empty bands raised by HSE06's shift. Tauc's line is fitted where α is 30,000 to 200,000 per cm, and no gap is given where it ends well below the cells' lowest transitions. The index is at 633 nm, from our DFT code's ε∞, with that spectrum's dispersion.", "check_against_measurements": {"summary": "Against measurements on dense films and bulk glasses of oxides and oxynitrides, this method's mean error, and its root-mean-square error in a change, were: density 1% low and 5% (45 cases); Young's modulus 18% low and 21% (29 cases); index 1% high and 3% (34 cases); dielectric constant κ 3% low and 37% (76 cases); Tauc gap 13% low and 23% (31 cases, and 1 with no value). Over amorphous materials of all sorts, they were 1% high and 2% for 50 bond lengths, and 1% high and 13% for 53 coordination numbers. No formation energy or thermal conductivity was compared. Those cases had ε∞ from VASP's finite field at one k-point, so the index and κ with our DFT code's ε∞ haven't been compared with measurements.", "properties": {"density": {"bar": "met", "least_change_taken_as_resolved": "12%"}, "Young's modulus": {"bar": "missed, with an error in a change of 21% (23% among films), against a bar of 11% and 64% for predicting no change", "least_change_taken_as_resolved": "26%"}, "refractive index": {"bar": "missed, with an error in a change of 4.1% among films, against a bar of 3.5% and 19% for predicting no change", "least_change_taken_as_resolved": "7%"}, "dielectric constant κ": {"bar": "missed, with an error in a change of 37% (45% among films), against a bar of 15% and 90% for predicting no change", "least_change_taken_as_resolved": "57%"}, "mean bond length": {"bar": "missed, with an error in a change of 2.7% among films, against a bar of 2% and 22% for predicting no change", "least_change_taken_as_resolved": "4%"}, "mean coordination number": {"bar": "missed, with an error in a change of 13% (15% among films), against a bar of 10% and 69% for predicting no change", "least_change_taken_as_resolved": "17%"}}}, "density_g_per_cm3": {"mean": 5.911, "standard_error": 0.041, "cells": 6}, "youngs_modulus_gpa": {"mean": 110.038, "standard_error": 2.068, "cells": 6}, "refractive_index": {"mean": 2.107, "standard_error": 0.009, "cells": 4}, "static_dielectric_constant": {"mean": 17.284, "standard_error": 0.441, "cells": 4}, "mean_coordination": {"mean": 5.16, "standard_error": 0.041, "cells": 6}, "mean_bond_length_angstrom": {"mean": 2.077, "standard_error": 0.004, "cells": 6}, "formation_energy_ev_per_atom": {"mean": -2.293, "standard_error": 0.013, "cells": 6}, "reuss_lower_bound_on_youngs_modulus_gpa": 103.741, "neighbours": {"Ga": {"O": {"number": 4.333, "median_distance_angstrom": 1.869}}, "In": {"O": {"number": 5.644, "median_distance_angstrom": 2.17}}, "O": {"Ga": {"number": 0.33, "median_distance_angstrom": 1.869}, "In": {"number": 1.161, "median_distance_angstrom": 2.17}, "Zn": {"number": 1.006, "median_distance_angstrom": 1.989}, "Zr": {"number": 1.051, "median_distance_angstrom": 2.124}}, "Zn": {"O": {"number": 4.301, "median_distance_angstrom": 1.989}}, "Zr": {"O": {"number": 6.115, "median_distance_angstrom": 2.124}}}, "notes_on_the_results": {"remarks": ["2 of the 6 melts showed Bragg peaks at first, and ended amorphous only when cooled again, faster.", "HSE06's highest filled and lowest empty levels at Γ, which may be a defect's, lie 3.53, 3.19, 3.20, 3.16 eV apart in the cells. It puts the six levels on each side of the gap 1.19 eV further apart, on average, than r²SCAN does.", "No Tauc gap is given, since the fitted line ends below the cells' lowest transitions.", "The cells' own indices are 2.086, 2.097, 2.126, 2.116, and those cells' mean density is 5.930 g/cm³."]}, "run_times": ["r²SCAN response to a field in our DFT code, 4 runs (98 to 103 atoms): 28 to 31 s each on one H100."]}